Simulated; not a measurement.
{"formula": "ZnV2O4", "space_group": "P1", "property": "effective masses", "method": {"name": "r²SCAN+U without spin–orbit coupling or phonons, as the bare bands' conductivity masses, averaged over each edge's carriers at 300 K", "program": "The DFT code and BoltzTraP2 26.3.1"}, "notes": ["A carrier's mass is the harmonic mean over directions.", "The distance to the next band is the least at one k-point, among the states within 0.1 eV of the edge.", "The moments are held in their order, which a real crystal may have lost at 300 K. Another order, even of nearly the same energy, can halve or double a heavy mass.", "Values are capped at 50 mₑ. A heavier mass is only rough, and the interpolation's noise can make it far too light.", "These masses can depend strongly on the U, and with the same U two codes differed by a quarter in one of our tests. Real carriers in such a crystal may hop as small polarons, which are left out.", "The remaining notes are on the crystal's structure and ground state.", "In our tests on oxides, the gap in r²SCAN with a U missed measured ones by 0.5 eV on average, and was about as often too wide as too narrow.", "r²SCAN+U can choose the wrong magnetic order, or give one to a crystal that really has none.", "With a U, an order of the d orbitals can distort a crystal far more than it really does."], "caution": "Some of these results are doubtful; see the notes after them.", "structure": {"cell": {"a": 5.938, "b": 5.947, "c": 14.606, "alpha": 89.49, "beta": 89.61, "gamma": 60.22}, "sites": [["Zn", "1a", 0, 0, 0], ["Zn", "1a", 0.0014, 0.9967, 0.3777], ["Zn", "1a", 0.3351, 0.3335, 0.0822], ["Zn", "1a", 0.6618, 0.6681, 0.6661], ["Zn", "1a", 0.6654, 0.6669, 0.4204], ["Zn", "1a", 0.9985, 0.0007, 0.7497], ["V", "1a", 0.1629, 0.6658, 0.5423], ["V", "1a", 0.1637, 0.1676, 0.542], ["V", "1a", 0.3283, 0.3371, 0.7095], ["V", "1a", 0.3347, 0.3325, 0.3325], ["V", "1a", 0.3359, 0.8309, 0.2075], ["V", "1a", 0.499, 0.001, 0.8756], ["V", "1a", 0.5006, 0.4984, 0.8749], ["V", "1a", 0.6663, 0.6679, 0.041], ["V", "1a", 0.6676, 0.1649, 0.5426], ["V", "1a", 0.834, 0.8309, 0.2078], ["V", "1a", 0.8366, 0.3342, 0.2084], ["V", "1a", 0.997, 0.5007, 0.8745], ["O", "1a", 0.0056, 0.9936, 0.1355], ["O", "1a", 0.0203, 0.4849, 0.6201], ["O", "1a", 0.1552, 0.165, 0.2859], ["O", "1a", 0.1661, 0.6821, 0.2872], ["O", "1a", 0.1738, 0.6386, 0.7939], ["O", "1a", 0.1857, 0.1725, 0.7955], ["O", "1a", 0.3119, 0.8451, 0.4692], ["O", "1a", 0.325, 0.3428, 0.9485], ["O", "1a", 0.3405, 0.3292, 0.4628], ["O", "1a", 0.3567, 0.8183, 0.9526], ["O", "1a", 0.4759, 0.4918, 0.6239], ["O", "1a", 0.4815, 0.0326, 0.6233], ["O", "1a", 0.5085, 0.9711, 0.1262], ["O", "1a", 0.5244, 0.5034, 0.1278], ["O", "1a", 0.6415, 0.1808, 0.7986], ["O", "1a", 0.6631, 0.6709, 0.2824], ["O", "1a", 0.6701, 0.6597, 0.8017], ["O", "1a", 0.6813, 0.1549, 0.2839], ["O", "1a", 0.8119, 0.8278, 0.9559], ["O", "1a", 0.8236, 0.3623, 0.9579], ["O", "1a", 0.843, 0.31, 0.4657], ["O", "1a", 0.848, 0.838, 0.4654], ["O", "1a", 0.9771, 0.5162, 0.1302], ["O", "1a", 0.9912, 0.0026, 0.6167]], "relaxed_in": "r²SCAN+U (U = 1 eV on V)", "starting_structure": "a calculated one from the Alexandria database"}, "values": {"electron_mass_mₑ": 17, "electron_masses_by_direction_mₑ": {"at 3° from [1−10]": 6.7, "at 3° from [110]": 36, "along c": "over 50"}, "electron_density_of_states_mass_mₑ": 7.8, "effective_density_of_conduction_states_at_300_K_per_cm3": 5.5e+20, "distance_to_the_next_conduction_band_of_its_spin_eV": 0.04, "hole_mass_mₑ": 22, "hole_masses_by_direction_mₑ": {"along [1−10]": 7.7, "along [110]": "over 50", "along c": "over 50"}, "hole_density_of_states_mass_mₑ": 9.1, "effective_density_of_valence_states_at_300_K_per_cm3": 6.9e+20, "distance_to_the_next_valence_band_of_its_spin_eV": 0.06}, "ground_state": {"method": "r²SCAN+U", "program": "dft", "energy_above_hull_meV_per_atom": 25, "magnetic_order": "antiferromagnetic"}, "notes_on_the_results": {"notes": ["Electrons: 6.72 mₑ at 3° from [1−10], 35.8 at 3° from [110] and 20000 along c, with a harmonic mean of 17.0. Their density-of-states mass, with all bands and valleys, is 7.79 mₑ. At the edge's own wavevector, the next band of its spin lies 0.11 eV higher. Among the states within 0.1 eV of the edge, that vertical distance falls to about 0.04 eV.", "Holes: 7.71 mₑ along [1−10], 210 along [110] and 3600 along c, with a harmonic mean of 22.3. Their density-of-states mass, with all bands and valleys, is 9.10 mₑ. At the edge's own wavevector, the next band of its spin lies 0.10 eV lower. Among the states within 0.1 eV of the edge, that vertical distance falls to about 0.06 eV.", "The gap of these bands, 1.07 eV, is well under HSE06's, 2.53, but HSE06 can overstate the gaps of such compounds, so either may be the nearer.", "The magnetic cell is twice as large as the crystal's primitive cell. That folds the bands, so the next band can be the same one, brought from another wavevector.", "The remaining notes are on the crystal's structure and ground state.", "The crystal's relaxation began in space group P3m1 with 42 atoms in the primitive cell, and didn't keep that symmetry.", "The crystal lies 25 meV per atom above another structure of this formula, one from the Materials Project in space group I4_1/a."], "on_the_method": {"known_error": "We have no test on magnets or on bands as narrow as its electrons' and holes', whose masses depend strongly on the functional and the U, and whose real carriers often hop as small polarons."}}, "run_times": {"this_property": ["r²SCAN+U single point with band energies, 6 runs (84 atoms, 48 k-points, spin-polarised): from 8.2 min (bands at 31 k-points) to 24 min (bands at 177 k-points) on 16 vCPUs (AMD EPYC), summing to 1.9 h.", "BoltzTraP2, band interpolation and Boltzmann transport (84 atoms, 50 bands, 168 irreducible k-points): 8 s on 4 vCPUs (AMD EPYC).", "Together these used 31 vCPU-hours."]}}